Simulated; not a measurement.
{"formula": "NaAlVCl6", "space_group": "P-31c", "property": "orbital make-up of the electronic states", "method": {"name": "r²SCAN+U (U = 1 eV on V), with Löwdin's projections of the states", "program": "our DFT code", "known_error": "In our tests on eleven compounds of Cr to Ni, VASP's U, which acts on other orbitals than our DFT code's, gave the d states 1 to 9 points more of the valence edge, in one made the lowest empty state another band's, and moved the d states' centre up by up to 0.4 eV and the anion's p down by up to 0.6 in the five where those were compared, while another choice of orbitals often changes a share by 10 to 60% of itself."}, "notes": ["Our DFT code projects the states on free atoms' orbitals, made orthogonal by Löwdin's method, and our own script averages over energy, so counts and shares are approximate.", "A shell's centre is the mean energy of the middle 80% of its filled states, over all its element's atoms, and its marks are the means around their 10% and 90% points. Its count includes its share of the bonds, so a formally empty shell has one too.", "Energies are from the valence-band top, and states are counted down to −17 eV. A shell may have gaps between its marks, so its centre is a mean and needn't be a level. Weight in a distant band can pull a mark far out, and the centre too.", "The U lowers the filled states of the shell that it acts on and raises the empty ones, so these figures depend on its size.", "The shares of the highest filled and the lowest empty state are means over any states that are degenerate with them. Those within 0.3 eV can differ, since a flatter band nearby can outweigh that state.", "The rest of the states lies in shells that aren't named, such as most elements' outer s, or in no orbital, as between the atoms. Most metals' empty p shells aren't projected on, so their neighbours' counts and shares take in part of that weight.", "The remaining notes are on the crystal's structure and ground state.", "In our tests on five chlorides and bromides, the gap in r²SCAN with a U was up to 1.5 eV too narrow.", "r²SCAN+U can choose the wrong magnetic order, or give one to a crystal that really has none."], "values": {"filled_shells": {"Al 3p": {"electrons_per_atom": 1.5, "centre_eV": null, "lower_mark_eV": null, "upper_mark_eV": -4.7}, "V 3d": {"electrons_per_atom": 3.6, "centre_eV": -0.81, "lower_mark_eV": -4.3, "upper_mark_eV": 0.0}, "Cl 3p": {"electrons_per_atom": 5.5, "centre_eV": -3.69, "lower_mark_eV": -5.5, "upper_mark_eV": -2.5}}, "shares_within_0.3_eV_of_the_valence_band_top_percent": {"V 3d": 87, "Cl 3p": 11, "the rest": 2}, "shares_within_0.3_eV_of_the_conduction_band_bottom_percent": {"V 3d": 78, "Cl 3p": 13, "Al 3p": 1, "the rest": 9}, "shares_of_the_highest_filled_state_percent": {"V 3d": 84, "Cl 3p": 15, "the rest": 1}, "shares_of_the_lowest_empty_state_percent": {"V 3d": 77, "Cl 3p": 11, "Al 3p": 2, "the rest": 10}}, "structure": {"cell": {"a": 6.246, "c": 12.148}, "sites": [["Na", "2b", 0, 0, 0], ["Al", "2c", "1/3", "2/3", 0.25], ["V", "2d", "2/3", "1/3", 0.25], ["Cl", "12i", 0.0188, 0.3702, 0.1393]], "relaxed_in": "r²SCAN+U (U = 1 eV on V)", "starting_structure": "a calculated one from the Alexandria database"}, "ground_state": {"method": "r²SCAN+U", "program": "our DFT code", "energy_above_hull_meV_per_atom": 26, "magnetic_order": "antiferromagnetic"}, "notes_on_the_results": {"notes": ["Part of Al 3p lies far down, among the s bands, which pull its lower mark down to −16.1 eV, and can pull its centre too, which comes out at −10.11 eV, so neither is given as a value."]}, "run_times": {"this_property": ["Our DFT code, r²SCAN+U single point with density of states (36 atoms, 36 k-points, 225-point k-mesh for the density of states, spin-polarised): 3.4 min on 16 vCPUs (Intel Xeon)."]}}